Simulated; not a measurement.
{"subject": "Diffusion of one Ru adatom on Co(0001) with Ag in a quarter of its top layer", "series": ["Adatoms on Co(0001) with Ag in a quarter of its top layer, in which the adatom changes", "Ru adatoms on Co(0001), with a solute in a quarter of its top layer, in which the solute changes"], "substrate": "The cell has Ag₄Co₆₀ and one adatom, in 10.06 × 10.06 Å at 60°, and is 22.0 Å high. It was cut from the hcp crystal (a = 2.516 Å in RPBE, and r²SCAN+rVV10's c/a of 1.626), with close-packed rows along x, and its lowest 32 atoms are held. The added element's arrangement is a chosen model, p(2×2), and wasn't compared with others, such as mixed, clustered or misfitted ones. In RPBE the slab's moments of over 0.3 μB are all parallel. The clean slab was relaxed in each semilocal method, also from one random shake, which found nothing lower by over 0.02 eV. No other reconstruction was tried, whatever the real face does.", "method": {"RPBE": "Plane-wave PAW in the DFT code, with a cutoff of 420 eV (the middle of a smooth one), 3 × 3 k-points centred on Γ, Gaussian smearing of 0.15 eV extrapolated to zero, and a dipole correction. Spin is collinear, with a free moment. Each site and saddle is converged to 0.03 eV/Å on DFT's own forces, and each saddle's DFT curvature along its path is negative or nearly zero, unless a doubt says otherwise. Forces had an SCF tolerance of 1e-6 eV an atom, which is looser than the default. Each energy had the default, and the program's search for lower electronic states. In a magnetic slab that search keeps the order of the slab's moments.", "r²SCAN+rVV10": "Converged in the same way at its own lattice constant (-2.1%), with a cutoff of 510 eV. RPBE's points didn't give its barriers, so it had a search of its own, from those paths.", "search": "The learned potential PET-OMat-S v1.0.0, corrected to this case's 25 RPBE points, proposed the structures. From 9 unlike places it found 2 sites and traced 1 path between sites, and 5 exchanges with one surface atom, of which DFT followed the lowest if it came within about 0.6 eV of the hops. Every energy here is DFT's, but which sites a saddle joins, and the stability of each point in other directions, rest on that corrected potential.", "left_out": "The energies have no zero-point or thermal part, and no spin–orbit coupling. The cell is neutral, and the surface has no defects but those named."}, "known_errors": ["No measurement on a strained, capped, alloyed or partly covered metal was compared. Against 87 measured barriers on flat faces, mostly of metals, r²SCAN+rVV10's median error is 26% (0.08 eV), more often too high than too low, which misses our mark of 20%. Between cases that share an adatom or a substrate and differ by over 0.1 eV, it has the right order in 169 of 186 pairs, with a mean error of 47% of the mean difference. The measurements have errors too, and those of different laboratories sometimes differ severalfold. On the 67 that all three have, the median errors are 25% in r²SCAN+rVV10, 26% in PBEsol and 19% in RPBE.", "Against 26 measured adsorption energies of metal atoms, nearly all on metals, r²SCAN+rVV10's median error is 26% (0.53 eV; always guessing the measured median gives 15%), and it binds too strongly in 21. That misses our mark of 10%.", "A harder search from other starts, begun on another potential, was made for 24 random cases of this sort. It changed none of 31 barriers by over 0.03 eV, and 2 more had a value in only one of the searches. Rearranged structures are only met by chance, and it met one over 0.1 eV below the usual search's lowest in 1 of those cases. In one its lowest site was 1.6 eV (20%) higher.", "In 15 random cases on flat metals, two more layers with a finer k-mesh and more vacuum changed barriers by a mean of 0.01 eV (2% of their mean size) and at most 0.03 eV, and adsorption energies by a mean of 0.04 eV (1% or less of their mean size) and at most 0.14 eV. In 1 case the larger cell gave no barrier. In one more the two cells' lowest sites were unlike structures, 2.8 eV apart.", "In 11 random cases on flat metals, a wider cell changed barriers by a mean of 0.01 eV (3% of their mean size) and at most 0.07 eV, and adsorption energies by a mean of 0.04 eV (1% of their mean size) and at most 0.11 eV. In one more the two cells' lowest sites were unlike structures, 1.1 eV apart."], "meanings": "An adsorption energy is from the clean slab and the free atom, and is negative where the atom binds. A barrier for hopping is the highest saddle on the lowest route that was found from the adatom's lowest site to a copy of it, less that site's energy. A structure counts as rearranged, and not as a site, if an atom of the slab has left its place, or if the adatom lies over 2 Å below where it would touch the slab from above (by covalent radii). In an exchange the adatom takes a surface atom's place, and that atom becomes the adatom. Its barrier also counts from the lowest site.", "energies_eV": {"barrier for hopping, in the easiest direction": {"RPBE": 1.177, "r²SCAN+rVV10": 1.015}, "barrier for exchange with a surface atom": {"RPBE": 1.214, "r²SCAN+rVV10": 1.38}, "adsorption energy": {"RPBE": -4.619, "r²SCAN+rVV10": -5.364}, "energy after an exchange, from the adatom's lowest site": {"RPBE": -1.435}}, "rates_per_second": {"about": "At 25, 100, 250 and 400 °C, for crossing one copy of that saddle from the site that its barrier counts from, by transition-state theory with no tunnelling or recrossing. Every method takes RPBE's prefactors, which treat the adatom alone, on a held slab, as a quantum harmonic oscillator. The prefactors haven't been checked against measurements, and an error of 0.1 eV in a barrier changes a rate 49-fold at 25 °C and 5.6-fold at 400 °C.", "hopping, in the easiest direction": {"prefactor": "3.2e12, 3.2e12, 3.2e12, 3.2e12 (from vibrations of 3.1, 3.1 and 5.5 THz at the site, and 3.0 and 5.5 THz across the saddle)", "RPBE": "4.1e-8, 4.0e-4, 1.5e1, 4.9e3", "r²SCAN+rVV10": "2.2e-5, 6.2e-2, 5.3e2, 8.0e4"}, "exchange with a surface atom": {"prefactor": "3.2e12, 3.2e12, 3.2e12, 3.2e12 (assumed to be that for hopping in the easiest direction, so these rates may be tenfold off or more)", "RPBE": "9.6e-9, 1.3e-4, 6.4e0, 2.6e3", "r²SCAN+rVV10": "1.5e-11, 7.3e-7, 1.6e-1, 1.5e2"}}, "routes_in_RPBE": {"barrier for hopping, in the easiest direction": "Routes of this height span the whole plane. On the corrected potential one of them has 2 moves, of 2.9 and 2.9 Å, and advances by (-5.0, 0.0) Å.", "barrier for exchange with a surface atom": "On the corrected potential the Ag atom that is pushed out ends 5.8 Å from where the adatom was."}, "sites_and_saddles_in_RPBE": {"lowest site": {"place": "an hcp hollow (above an atom of the second layer)", "nearest_neighbours_A": "3 Co at 2.40, 3 Ag at 3.00", "height_over_the_clean_slab's_outermost_atom_A": 1.05, "most_displaced_atom_of_the_slab": "Ag, by 0.20 Å", "adatom's_Bader_charge_e": -0.16, "adatom's_Hirshfeld_moment_muB_along_the_top_layer's": 1.89, "change_in_the_work_function_eV": -0.31, "atoms_around_the_adatom_A": "Ru 0.00 0.00 0.00; Co 1.32 -0.76 -1.84; Co 0.00 1.53 -1.84; Co -1.32 -0.76 -1.84; Ag 2.49 1.44 -0.85; Ag 0.00 -2.88 -0.86; Ag -2.49 1.44 -0.86; Co 0.00 0.00 -3.82"}, "saddle of the hop": {"energy_over_the_lowest_site_eV": 1.177, "place": "the site atop an atom", "nearest_neighbours_A": "1 Co at 2.24, 2 Ag at 2.77", "height_over_the_clean_slab's_outermost_atom_A": 1.22, "most_displaced_atom_of_the_slab": "Co, by 0.22 Å", "adatom's_Bader_charge_e": -0.02, "adatom's_Hirshfeld_moment_muB_along_the_top_layer's": 2.28, "change_in_the_work_function_eV": -0.32, "adatom's_rough_share_of_the_motion_along_the_path": 0.91, "atoms_around_the_adatom_A": "Ru 0.00 0.00 0.00; Co 0.02 -0.01 -2.24; Ag 1.29 2.22 -1.05; Ag -1.27 -2.23 -1.05; Co -2.48 -0.04 -1.94; Co -1.21 2.16 -1.94; Co 1.22 -2.17 -1.94; Co 2.49 0.03 -1.94"}, "saddle of the exchange": {"energy_over_the_lowest_site_eV": 1.214, "nearest_neighbours_A": "1 Co at 2.27, 1 Co at 2.28, 1 Ag at 2.69", "height_over_the_clean_slab's_outermost_atom_A": 0.9, "most_displaced_atom_of_the_slab": "Ag, by 1.60 Å, with its neighbours 2 Co at 2.62, 1 Ru at 2.69 Å", "adatom's_Bader_charge_e": -0.07, "adatom's_Hirshfeld_moment_muB_along_the_top_layer's": 1.92, "change_in_the_work_function_eV": -0.43, "adatom's_rough_share_of_the_motion_along_the_path": 0.55, "atoms_around_the_adatom_A": "Ru 0.00 0.00 0.00; Co -0.10 1.49 -1.72; Co 1.24 -0.86 -1.71; Ag -2.30 -1.37 0.27; Co -2.52 1.18 -1.61; Co 2.42 1.38 -1.66; Co -0.22 -2.82 -1.61; Co -0.13 -0.10 -3.61; Ag 1.15 3.56 -0.65; Ag 3.68 -0.82 -0.70; Co -1.34 3.55 -1.70; Co 2.42 -2.97 -1.70"}, "end of the exchange": {"energy_over_the_lowest_site_eV": -1.435, "nearest_neighbours_A": "2 Co at 2.51, 5 Co at 2.53, 2 Co at 2.54", "height_over_the_clean_slab's_outermost_atom_A": -0.67, "most_displaced_atom_of_the_slab": "Ag, by 3.27 Å, with its neighbours 3 Co at 2.68, 2 Ag at 3.15 Å", "place": "in the place of the atom that it pushed out", "adatom's_Bader_charge_e": -0.26, "adatom's_Hirshfeld_moment_muB_along_the_top_layer's": 0.75, "change_in_the_work_function_eV": -0.4, "atoms_around_the_adatom_A": "Ru 0.00 0.00 0.00; Co 1.26 -2.17 -0.10; Co -1.25 2.18 -0.10; Co -1.25 -2.20 -0.10; Co 1.27 0.73 -2.06; Co -2.53 0.01 -0.10; Co 0.00 -1.46 -2.07; Co -1.27 0.73 -2.07; Co 2.53 0.00 -0.08; Co 1.27 2.20 -0.08; Co 2.52 -1.45 -2.08; Co 0.01 2.90 -2.08; Co -2.51 -1.45 -2.08; Ag -2.53 -1.46 2.14; Co 0.00 0.00 -4.12"}, "other site 1": {"energy_over_the_lowest_site_eV": 0.06, "place": "an fcc hollow (above no atom of the second layer)", "nearest_neighbours_A": "3 Co at 2.40, 3 Ag at 3.03", "height_over_the_clean_slab's_outermost_atom_A": 1.1, "most_displaced_atom_of_the_slab": "Ag, by 0.18 Å", "adatom's_Bader_charge_e": -0.14, "adatom's_Hirshfeld_moment_muB_along_the_top_layer's": 1.99, "change_in_the_work_function_eV": -0.34, "atoms_around_the_adatom_A": "Ru 0.00 0.00 0.00; Co 1.31 0.76 -1.87; Co 0.00 -1.51 -1.87; Co -1.31 0.76 -1.87; Ag -2.50 -1.44 -0.92; Ag 0.00 2.89 -0.92; Ag 2.50 -1.44 -0.92; Co 1.28 -0.74 -3.82; Co 0.00 1.48 -3.82; Co -1.28 -0.74 -3.82"}}, "in_the_other_searches": {"r²SCAN+rVV10": {"lowest site": {"place": "an fcc hollow (above no atom of the second layer)", "nearest_neighbours_A": "3 Co at 2.38, 3 Ag at 2.98", "size_of_the_adatom's_moment_muB": 2.35}, "saddle of the easiest hop": {"place": "the site atop an atom", "nearest_neighbours_A": "1 Co at 2.24, 2 Ag at 2.74", "size_of_the_adatom's_moment_muB": 2.58}}}, "clean_surface": {"work_function_eV": {"RPBE": 4.64, "r²SCAN+rVV10": 4.97}, "top_layer's_d_band_centre_from_the_Fermi_level_eV": {"RPBE": {"Ag": -4.03}}, "largest_Hirshfeld_moment_of_an_atom_muB": {"RPBE": 1.77, "r²SCAN+rVV10": 1.92}}, "free_atom": {"moment_muB": {"RPBE": 4.0, "r²SCAN+rVV10": 4.0}}, "run_times": ["r²SCAN+rVV10 relaxation of a bulk metal in the DFT code (2 atoms): 14 s on 8 vCPUs (AMD EPYC).", "r²SCAN+rVV10 relaxation of a clean slab (64 atoms): 391 s on 16 vCPUs (AMD EPYC).", "RPBE relaxation of a bulk metal in the DFT code (2 atoms): 13 s on 8 vCPUs (AMD EPYC).", "RPBE relaxation of a clean slab, 2 runs (64 atoms): 52 to 230 s each on 16 vCPUs (AMD EPYC).", "search for sites and paths on the learned potential PET-OMat-S v1.0.0 (65 atoms): 110 s on 8 vCPUs (Intel Xeon).", "RPBE single points that steer the search in the DFT code, 7 runs (65 atoms): 108 to 331 s each on 16 vCPUs (AMD EPYC, AMD EPYC 9755, Intel Xeon).", "search for sites and paths on the learned potential PET-OMat-S v1.0.0, corrected to the DFT points so far, 6 runs (65 atoms): 253 to 379 s each on 8 vCPUs (AMD EPYC).", "RPBE points that settle a minimum, and its search for lower states, in the DFT code, 3 runs (65 atoms): 208 to 243 s each on 16 vCPUs (AMD EPYC).", "RPBE points that settle a saddle, and its search for lower states, in the DFT code, 2 runs (65 atoms): 394 to 428 s each on 16 vCPUs (AMD EPYC 9755, Intel Xeon).", "RPBE single point of a clean slab, with the search for lower states, in the DFT code (64 atoms): 365 s on 16 vCPUs (AMD EPYC 9755).", "RPBE states of a free atom in the DFT code (1 atoms): 16 s on 8 vCPUs (AMD EPYC).", "RPBE single points for the adatom's vibrations in the DFT code, 2 runs (65 atoms): 230 to 512 s each on 16 vCPUs (AMD EPYC, Intel Xeon).", "r²SCAN+rVV10 single point of a clean slab, with the search for lower states, in the DFT code (64 atoms): 960 s on 16 vCPUs (Intel Xeon).", "r²SCAN+rVV10 states of a free atom in the DFT code (1 atoms): 43 s on 8 vCPUs (AMD EPYC).", "r²SCAN+rVV10 points that settle a minimum, and its search for lower states, in the DFT code, 3 runs (65 atoms): 402 to 783 s each on 16 vCPUs (AMD EPYC, Intel Xeon).", "r²SCAN+rVV10 points that settle a saddle, and its search for lower states, in the DFT code, 2 runs (65 atoms): 1,802 to 1,835 s each on 16 vCPUs (Intel Xeon).", "r²SCAN+rVV10 single points that steer the search in the DFT code, 5 runs (65 atoms): 67 to 550 s each on 16 vCPUs (AMD EPYC, AMD EPYC 9R45, Intel Xeon)."]}